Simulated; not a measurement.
{"series": "Loss of an alkene from X in GeH3X, in the gas", "what_changes": "the ligand X", "about": "These values are gathered from the members' own records, and the series may have further members that aren't given here. A pair of members is compared in the methods that have both. The methods disagree on it if two put it in opposite orders, each by more than any stated margin, and it's otherwise too close to tell if one is within that margin. Signs are counted likewise. A percentage is null where the mean size is within the margin. Agreement between methods doesn't show that they're right.", "quantities": [{"quantity": "the reaction's enthalpy at 298 K, in kJ/mol", "methods_and_checks": ["Single points, in Gaussian bases, on PBE0-D3(BJ) structures, with shared vibrational and spin–orbit terms. CCSD(T) is in a triple-zeta basis, with MP2's correction to quadruple zeta. A member may never have been made. The check that follows covers only the members that are marked as within it. On 16 measured enthalpies of reductive elimination (of H2, CH4, SiH4 or a halogen, mostly from groups 13 and 14), ωB97M-V is off by a mean of 11 kJ/mol (3.7%), and passes the marks that were set beforehand."], "members": [{"member": "GeH3(NHtBu) (X = NHtBu, tert-butylamido)", "ωB97M-V": 62.8, "PBE0-D3(BJ)": 68.0, "r²SCAN-D4": 61.3, "ωB97M(2)": 65.7, "CCSD(T)": 63.2}, {"member": "GeH3(NEtMe) (X = NEtMe, ethylmethylamido)", "ωB97M-V": 77.3, "PBE0-D3(BJ)": 90.4, "r²SCAN-D4": 82.1, "ωB97M(2)": 80.2, "CCSD(T)": 75.1}, {"member": "GeH3(NEt2) (X = NEt2, diethylamido)", "ωB97M-V": 72.9, "PBE0-D3(BJ)": 85.4, "r²SCAN-D4": 76.5, "ωB97M(2)": 74.6, "CCSD(T)": 69.9}, {"member": "GeH3(NiPr2) (X = NiPr2, diisopropylamido)", "ωB97M-V": 62.0, "PBE0-D3(BJ)": 70.0, "r²SCAN-D4": 60.8, "ωB97M(2)": 63.6, "CCSD(T)": 60.4}, {"member": "GeH3(OEt) (X = OEt, ethoxo)", "ωB97M-V": 58.4, "PBE0-D3(BJ)": 70.7, "r²SCAN-D4": 65.1, "ωB97M(2)": 60.3, "CCSD(T)": 54.2}, {"member": "GeH3(OiPr) (X = OiPr, isopropoxo)", "ωB97M-V": 61.5, "PBE0-D3(BJ)": 69.4, "r²SCAN-D4": 65.3, "ωB97M(2)": 63.7, "CCSD(T)": 59.0}, {"member": "GeH3(OtBu) (X = OtBu, tert-butoxo)", "ωB97M-V": 59.9, "PBE0-D3(BJ)": 63.2, "r²SCAN-D4": 60.9, "ωB97M(2)": 62.0, "CCSD(T)": 58.5}], "agreement": {"margin": 4.0, "all methods": {"on_each_member's_sign": {"agree": 7, "disagree": 0}, "on_each_pair's_order": {"agree": 11, "disagree": 2, "too_close_to_tell": 8}}, "PBE0-D3(BJ) against ωB97M-V": {"on_each_member's_sign": {"agree": 7, "disagree": 0}, "on_each_pair's_order": {"agree": 11, "disagree": 0, "too_close_to_tell": 10}, "mean_difference": 8.9, "mean_absolute_difference_as_percent_of_the_mean_size": 13.7, "mean_absolute_difference_in_changes_between_members_as_percent_of_their_mean_size": 57.6}, "r²SCAN-D4 against ωB97M-V": {"on_each_member's_sign": {"agree": 7, "disagree": 0}, "on_each_pair's_order": {"agree": 11, "disagree": 0, "too_close_to_tell": 10}, "mean_difference": 2.46, "mean_absolute_difference_as_percent_of_the_mean_size": 5.0, "mean_absolute_difference_in_changes_between_members_as_percent_of_their_mean_size": 46.9}, "ωB97M(2) against ωB97M-V": {"on_each_member's_sign": {"agree": 7, "disagree": 0}, "on_each_pair's_order": {"agree": 12, "disagree": 0, "too_close_to_tell": 9}, "mean_difference": 2.19, "mean_absolute_difference_as_percent_of_the_mean_size": 3.4, "mean_absolute_difference_in_changes_between_members_as_percent_of_their_mean_size": 7.9}, "CCSD(T) against ωB97M-V": {"on_each_member's_sign": {"agree": 7, "disagree": 0}, "on_each_pair's_order": {"agree": 12, "disagree": 0, "too_close_to_tell": 9}, "mean_difference": -2.07, "mean_absolute_difference_as_percent_of_the_mean_size": 3.4, "mean_absolute_difference_in_changes_between_members_as_percent_of_their_mean_size": 21.3}}}, {"quantity": "the saddle point's enthalpy over the separate reactants at 298 K, in kJ/mol", "methods_and_checks": ["Single points, in Gaussian bases, on PBE0-D3(BJ) structures, with shared vibrational and spin–orbit terms. CCSD(T) is in a triple-zeta basis, with MP2's correction to quadruple zeta. A member may never have been made. The check that follows covers only the members that are marked as within it. A check on 9 measured activation energies (of β-hydride elimination from alkyls of B, Al and Ga, and of the decay of SiH4, Si2H6 and GeH4) missed its marks, as only 5 gave a saddle in PBE0. With ωB97M-V added for such saddles, 9 of the same cases give one, and ωB97M-V is off by a mean of 10 kJ/mol (6.3%), and most on Si2H6, whose saddle lies under its products. Its changes between like molecules are 83% off, and too few are clear for a verdict."], "members": [{"member": "GeH3(NHtBu) (X = NHtBu, tert-butylamido)", "ωB97M-V": 281.6, "PBE0-D3(BJ)": 271.0, "r²SCAN-D4": 264.3, "ωB97M(2)": 284.5, "CCSD(T)": 283.2}, {"member": "GeH3(NEtMe) (X = NEtMe, ethylmethylamido)", "ωB97M-V": 268.2, "PBE0-D3(BJ)": 261.1, "r²SCAN-D4": 254.6, "ωB97M(2)": 269.5, "CCSD(T)": 267.9}, {"member": "GeH3(NEt2) (X = NEt2, diethylamido)", "ωB97M-V": 267.2, "PBE0-D3(BJ)": 259.8, "r²SCAN-D4": 253.6, "ωB97M(2)": 267.9, "CCSD(T)": 266.5}, {"member": "GeH3(NiPr2) (X = NiPr2, diisopropylamido)", "ωB97M-V": 265.7, "PBE0-D3(BJ)": 258.3, "r²SCAN-D4": 251.4, "ωB97M(2)": 266.6, "CCSD(T)": 265.0}, {"member": "GeH3(OEt) (X = OEt, ethoxo)", "ωB97M-V": 262.2, "PBE0-D3(BJ)": 257.1, "r²SCAN-D4": 243.8, "ωB97M(2)": 263.6, "CCSD(T)": 265.4}, {"member": "GeH3(OiPr) (X = OiPr, isopropoxo)", "ωB97M-V": 255.1, "PBE0-D3(BJ)": 247.7, "r²SCAN-D4": 232.2, "ωB97M(2)": 255.9, "CCSD(T)": 259.4}, {"member": "GeH3(OtBu) (X = OtBu, tert-butoxo)", "ωB97M-V": 242.1, "PBE0-D3(BJ)": 231.9, "r²SCAN-D4": 215.8, "ωB97M(2)": 242.7, "CCSD(T)": 247.9}], "agreement": {"margin": 4.0, "all methods": {"on_each_member's_sign": {"agree": 7, "disagree": 0}, "on_each_pair's_order": {"agree": 15, "disagree": 0, "too_close_to_tell": 6}}, "PBE0-D3(BJ) against ωB97M-V": {"on_each_member's_sign": {"agree": 7, "disagree": 0}, "on_each_pair's_order": {"agree": 15, "disagree": 0, "too_close_to_tell": 6}, "mean_difference": -7.89, "mean_absolute_difference_as_percent_of_the_mean_size": 3.0, "mean_absolute_difference_in_changes_between_members_as_percent_of_their_mean_size": 15.2}, "r²SCAN-D4 against ωB97M-V": {"on_each_member's_sign": {"agree": 7, "disagree": 0}, "on_each_pair's_order": {"agree": 17, "disagree": 0, "too_close_to_tell": 4}, "mean_difference": -18.1, "mean_absolute_difference_as_percent_of_the_mean_size": 6.9, "mean_absolute_difference_in_changes_between_members_as_percent_of_their_mean_size": 40.6}, "ωB97M(2) against ωB97M-V": {"on_each_member's_sign": {"agree": 7, "disagree": 0}, "on_each_pair's_order": {"agree": 17, "disagree": 0, "too_close_to_tell": 4}, "mean_difference": 1.23, "mean_absolute_difference_as_percent_of_the_mean_size": 0.5, "mean_absolute_difference_in_changes_between_members_as_percent_of_their_mean_size": 5.9}, "CCSD(T) against ωB97M-V": {"on_each_member's_sign": {"agree": 7, "disagree": 0}, "on_each_pair's_order": {"agree": 15, "disagree": 0, "too_close_to_tell": 6}, "mean_difference": 1.89, "mean_absolute_difference_as_percent_of_the_mean_size": 0.9, "mean_absolute_difference_in_changes_between_members_as_percent_of_their_mean_size": 22.0}}}]}